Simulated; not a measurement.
{"formula": "LaNiAgP2", "space_group": "P4/nmm", "property": "optical response and colour of a metal", "method": {"name": "r²SCAN", "program": "dft", "known_error": "In our tests on 21 metals, its reflectance near 633 nm missed the measured one by 4 percentage points in the median, but by 19 to 28 in copper, TiN and AuAl₂, and in an earlier test by 38 in VN."}, "notes": ["The spectrum is that of independent particles, without local fields or spin–orbit coupling. The free electrons' damping isn't calculated, but taken as 0.1 eV. The transitions between bands are smeared by 0.1 eV, and their lifetimes, which would smooth peaks and dips, are left out.", "A reflectance is a flat surface's at normal incidence, and the colour is that of its mirror reflection in daylight. They and ε are means over polarisations. The film is free-standing and has that mean ε, and the sunlight is AM1.5G. The sphere is far smaller than the wavelength, and a value for a range is a mean over photon energy. The dip is the lowest clear local minimum from 390 to 750 nm, and its place is only rough.", "r²SCAN puts the filled d bands of Ag too high, so any transitions from them begin too low, in a true metal by some tenths of an eV. r²SCAN misplaces the f levels of La, so the transitions from or to them are unreliable.", "The lowest plasmon is taken as the first energy at which ε₁ rises through zero with an ε₂ under 2, or under 5 if that zero is sharp. The strongest peak of energy loss can lie far higher. Over 8 eV ε₁ often grazes zero, so the plasmon can be many eV wide, and another zero could have counted. Its energy hasn't been tested against measurement."], "values": {"unscreened_plasma_energy_of_free_electrons_eV": 2.92, "least_unscreened_plasma_energy_over_polarisations_eV": 2.73, "polarisation_of_plasmon_and_onset": "none, as they are those of the mean ε", "lowest_plasmon_eV": 15.64, "interband_onset_eV": null, "reflectance_percent": {"450 nm": 44, "550 nm": 44, "633 nm": 41, "650 nm": 42}, "permittivity_at_633_nm": {"ε1": 6.4, "ε2": 13}, "dip_in_reflectance": {"wavelength_nm": 620, "reflectance_percent": 40}, "interband_ε2": {"0.5 eV": 38, "0.75 eV": 23, "1 eV": 18, "1.25 eV": 18, "1.5 eV": 15, "2 eV": 13, "3 eV": 13, "5 eV": 8.7}, "colour_CIELAB": {"L*": 72, "a*": -3, "b*": -1, "C*": 3}, "sunlight_absorbed_by_an_opaque_piece_percent": 53, "daylight_through_a_10_nm_film_percent": 29, "width_of_hyperbolic_range_eV": 0.0, "absorption_of_a_small_sphere_in_water_um2_per_um3": {"400 to 700 nm": 13, "700 to 1350 nm": 6.6}, "mean_interband_ε2_from_800_to_2500_nm": 20}, "structure": {"origin_choice": 2, "cell": {"a": 4.211, "c": 9.892}, "sites": [["La", "2c", 0.25, 0.25, 0.2713], ["Ni", "2c", 0.25, 0.25, 0.5944], ["Ag", "2a", 0.75, 0.25, 0], ["P", "2b", 0.75, 0.25, 0.5], ["P", "2c", 0.25, 0.25, 0.8317]], "relaxed_in": "r²SCAN", "starting_structure": "a guess, made by putting other elements into another crystal's structure, and relaxing or resizing it with learned potentials"}, "ground_state": {"method": "r²SCAN", "program": "dft", "energy_above_hull_meV_per_atom": 12, "magnetic_order": "none"}, "notes_on_the_results": {"notes": ["The free electrons' plasma energy is 2.92 eV (3.0 across c and 2.7 along c). The mean ε₁ first rises through zero at 0.88 eV, but with an ε₂ of 19 that is too damped to count as a plasmon. The lowest zero that is sharp, or has little loss, is the plasmon at 15.64 eV.", "The mean ε₂ of the transitions between bands is already over 1 at 0.3 eV, the lowest energy that is looked at, so no onset is given. A clear window, in which it stays under 1 just above the plasmon, is looked for only where the plasmon lies under 5 eV.", "At 633 nm, depending on the polarisation, it reflects 38% across c and 46% along c, a contrast of 8 points.", "The absorption of a small sphere of it in water has no strong, clear peak between 0.5 and 5 eV, but rises to 54 μm² per μm³ by 5 eV. The sphere's plasmon needs ε₁ near −3.5 and a small ε₂.", "From 4.81 eV to 6.99 eV, ε₁ is negative for one polarisation and positive for another, and that is the widest of several such stretches. But to count as hyperbolic it has to be larger in size than ε₂ in both, and no such range is 0.05 eV wide. Within that stretch it comes nearest at 6.48 eV, where ε is −1.4 + 6.6i across c and 1.7 + 7.3i along c."]}, "run_times": {"this_property": ["r²SCAN single point with independent-particle optics (10 atoms, 300 k-points, 75-point k-mesh for the optics, 145 bands, k·p interpolation between the k-points): 52 s on 4 vCPUs (AMD EPYC)."]}}